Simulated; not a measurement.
{"formula": "Tl3Ca2SbO6", "space_group": "C2/m", "property": "Bader charges", "method": {"name": "r²SCAN, with Bader's analysis of the density", "program": "our DFT code", "known_error": "In our tests on over 100 crystals, our DFT code's and VASP's mean charges of an element differed by 0.01 e in the median, and by about 0.3 e at most, in perchlorates, where our DFT code's match a calculation with all the electrons."}, "notes": ["A Bader charge is not an oxidation state: in a salt it's usually smaller, and in an alloy it also counts how the atoms share the space.", "Our own script averages the atoms' charges, and gives any maximum of the density on a bond between two like atoms of a non-metal or metalloid to those atoms.", "The values leave out spin–orbit coupling.", "The remaining notes are on the crystal's structure and ground state.", "The gap in r²SCAN is typically 20 to 30% too narrow, by our tests.", "With spin–orbit coupling a gap in r²SCAN is usually too narrow, so it needn't be nearer the real one than the gap without."], "values": {"mean_charges_e": {"Tl": 0.66, "Ca": 1.58, "Sb": 2.95, "O": -1.35}, "mean_basin_volumes_Å3": {"Tl": 24.6, "Ca": 12.0, "Sb": 9.4, "O": 14.3}}, "structure": {"cell": {"a": 5.921, "b": 10.241, "c": 6.625, "beta": 106.06}, "sites": [["Tl", "2a", 0, 0, 0], ["Tl", "4g", 0, 0.3327, 0], ["Ca", "4h", 0, 0.1674, 0.5], ["Sb", "2d", 0, 0.5, 0.5], ["O", "4i", 0.2743, 0, 0.6873], ["O", "8j", 0.2001, 0.3577, 0.6666]], "relaxed_in": "r²SCAN", "starting_structure": "a calculated one from the Alexandria database"}, "ground_state": {"method": "r²SCAN", "program": "our DFT code", "energy_above_hull_meV_per_atom": 55, "magnetic_order": "none"}, "run_times": {"this_property": ["Our DFT code, r²SCAN single point with Bader charges (12 atoms, 192 k-points): 35 s on 4 vCPUs (Intel Xeon)."]}}